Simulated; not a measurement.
{"title": "Selective deposition: the packing of a layer of iPrOH [isopropanol] on amorphous HfO₂ with 6.7 OH per nm²", "series": [{"series": "Selective deposition: a layer of iPrOH [isopropanol] on each surface", "what_changes": "the surface"}, {"series": "Selective deposition: a layer of each inhibitor on amorphous HfO₂ with 6.7 OH per nm²", "what_changes": "the inhibitor"}], "layer": "a layer of C₃H₇O from iPrOH, held by O–Hf bonds, in place of some of the face's OH", "equation": "iPrOH + OH* → C₃H₇O* + H₂O", "notation": "A star marks what is bound to the surface.", "method": {"slab": "The slab was cut from a glass that the learned potential PET-MAD-S 1.6 quenched from the melt, and that r²SCAN+rVV10 relaxed to zero stress. Its lower part is held, and carries three split water molecules. That potential placed the water, and annealed the slab, and r²SCAN+rVV10 then chose among several forms. For this record DFT relaxed all but the 49 held atoms of the slab's 105 (Hf₂₈H₁₄O₆₃), in a periodic cell of 11.05 by 10.82 Å at 92° (1.19 nm²) that is 30 Å high.", "dft": "Plane-wave PAW DFT, with a cutoff of 540 eV (around which the plane waves fade out), the Γ point alone, Gaussian smearing of 0.01 eV and a dipole correction. Each gas is one molecule in a box, at the same cutoff. Structures were converged on r²SCAN+rVV10's own forces, nearly always to 0.04 eV/Å, and to 0.1 unless a doubt says otherwise, by our optimiser, in which a learned potential only chooses the next point. Each energy is then a single point with a search for lower electronic states, magnetic ones included. The values in HSE06-D3(BJ), optB88-vdW, rev-vdW-DF2 and ωB97M-V are such single points on r²SCAN+rVV10's structures, and not those methods' own minima or saddles.", "form": "Its form is the product of a first reaction on the clean face: condensation of its O–H with the face's O–H group. Our rule on r²SCAN+rVV10's rates picked it as the likeliest to last, of the forms that were calculated.", "search": "Molecules were added one at a time, from 549 starts in all, which the potential PET-MAD (PET-MAD-S 1.6, learned from r²SCAN without spin), with D3(BJ) added, relaxed and ranked. In that search each took the lowest site that was left, and the earlier ones kept theirs, though DFT may have preferred other sites at each coverage. The best were also annealed from 450 K with a second learned potential. At each listed coverage DFT took a few steps from the best few of each search, and relaxed the lowest. A lower packing may exist.", "lower_forms": "In r²SCAN+rVV10, the search for a precursor's reactions on this layer found the layer with a hole 0.14 eV lower. DFT relaxed each such form, in which molecules or protons have moved. The energies below are the lowest forms', but the structures, their other properties and the run times are the first search's."}, "known_errors": ["This method's transition states missed our check against measurements: r²SCAN+rVV10 put 18 of 19, mostly of small molecules on silicon and metals, lower against the gas than experiments do, and was off by 0.38 eV on average (76% of their mean size, or 3.7 decades in a rate at 250 °C), and rev-vdW-DF2 by 0.30 eV (59%). A second check judged r²SCAN+rVV10's mean errors by pass marks that we fixed beforehand. Its measurements are mostly of small molecules, and its desorptions mostly of weakly bound ones, near 200 K. The 55 free-energy barriers to desorption from metals were 22% off, mostly too high, which passes, but is no better than guessing one value for all (rev-vdW-DF2 was 30% off, mostly too low, and misses). Without Au and Ag r²SCAN+rVV10's error is 32%, which would miss. The 31 on bare oxides and graphite were 18% off, which passes (rev-vdW-DF2 was 29% off, and misses). The 20 prefactors of desorption were 1.5 decades off, mostly too high, which only just passes, but is no better than guessing one value for all. The 16 free-energy barriers to a first reaction on metals were 26% off, mostly too low, which misses (rev-vdW-DF2 was 26% off, mostly too low, and misses). The 14 free-energy barriers to a layer's decomposition on metals were 51% off, mostly too high, which misses, and is no better than guessing one value for all (rev-vdW-DF2 was 50% off, and misses). The worst was four times too high, in a perfect layer that left its fragments no free site, and 3 more layers gave no value. The 10 chances that a precursor reacts at a collision were 4.2 decades off, too high in 8, which misses, and is no better than guessing one value for all (rev-vdW-DF2 was 4.0 decades off, too high in 8, and misses). About half of those references are our estimates from the dose that saturates a face, whereas the calculation is for its best site. The 12 chances that H₂ or CH₄ reacts at a collision with a metal were 1.6 decades off, too high in 12, which passes (rev-vdW-DF2 was 1.0 decades off, too high in 10, and passes). The 43 full layers' densities were 27% off, which misses. On metals the outcome was right for 42 of 43 molecules that react on heating, and 18 of 27 that leave whole, which misses. Another 5 of its slowest cases hadn't ended. No rate was checked for a precursor of Mo, Ru or Hf, on a native oxide, or for any precursor on a layer.", "Of 30 random early layers that were searched again, twice as hard and from another seed, 28 (nine on conductors) were compared in r²SCAN+rVV10, as the other two had since been given another form. The full layer's count changed in 10 (36%), by one molecule in seven and by two in three, so its density is rough. At the same coverage the mean energy of adding moved by 0.05 eV on average (4% of its mean size), either way. The first molecule's moved by over 0.1 eV in five, and by 0.69 eV (32%) at most.", "This is one patch of 1.2 nm² of one glass, whose sites differ from each other and from other patches'.", "Every molecule takes one form, that of the first on the clean face, and counts only if it lies about as close to the face as that. Later reactions, such as further bonds to the face or cross-links, are left out, as are the barriers to adding each molecule. The cell holds a whole number of molecules, so the density comes in steps of 0.84 per nm². A real layer has disorder and gaps that so small a cell can't show.", "Energies are electronic ones, extrapolated to no smearing, with no zero-point, thermal or entropy terms and no spin–orbit coupling. They hold for this slab and coverage, and the slab's size wasn't varied for this case.", "These are calculated steps on ideal slabs, and no forecast of whether or where a film grows, even where the methods agree. A rule that we built on such steps called 22 of 50 published cases of selective deposition rightly (44%), where always saying “no selectivity” gets 25."], "coverages": {"about": "An energy of adding is the equation's, for each molecule that was added since the row before, and is negative where that is favourable. Heights are those of each molecule's top atom above the clean face's four highest heavy atoms. The hidden share and the widest opening (a circle's diameter) are of the molecules' van der Waals spheres, seen from straight above. The spacing is the mean distance to the nearest molecule's foot. Charges are Bader's, for each molecule's largest fragment. All but the energies are r²SCAN+rVV10's.", "in_order": [{"molecules": 0, "per_nm2": 0.0, "protons_on_the_face": {"O–H": 8}, "dipole_e_Å": 0.45, "levels_from_the_vacuum_eV": {"highest_filled": -5.68, "lowest_empty": -1.4}}, {"molecules": 1, "per_nm2": 0.8, "energy_of_adding_eV": {"r²SCAN+rVV10": -0.2, "rev-vdW-DF2": -0.16, "optB88-vdW": -0.26, "HSE06-D3(BJ)": -0.26, "ωB97M-V": -0.23}, "bonds_to_the_face": {"O–Hf": {"for_each_molecule": 2.0, "mean_Å": 2.16}}, "heights_Å": [2.8], "spacing_Å": 10.8, "hidden_share": 0.19, "widest_opening_Å": 9.5, "charge_e": -0.69, "protons_on_the_face": {"O–H": 7}, "dipole_e_Å": 0.57, "levels_from_the_vacuum_eV": {"highest_filled": -5.6, "lowest_empty": -1.25}}, {"molecules": 2, "per_nm2": 1.7, "bonds_to_the_face": {"O–Hf": {"for_each_molecule": 1.5, "mean_Å": 2.11}}, "hydrogen_bonds": {"the face's O–H to its O": {"for_each_molecule": 0.5, "mean_Å": 2.24}}, "heights_Å": [2.8, 3.8], "spacing_Å": 3.2, "hidden_share": 0.36, "widest_opening_Å": 5.7, "charge_e": -0.7, "protons_on_the_face": {"O–H": 6}, "dipole_e_Å": 0.58, "levels_from_the_vacuum_eV": {"highest_filled": -5.48, "lowest_empty": -1.2}}, {"molecules": 3, "per_nm2": 2.5, "bonds_to_the_face": {"O–Hf": {"for_each_molecule": 1.7, "mean_Å": 2.16}}, "hydrogen_bonds": {"the face's O–H to its O": {"for_each_molecule": 0.3, "mean_Å": 2.25}}, "heights_Å": [2.3, 2.8, 3.8], "spacing_Å": 3.5, "hidden_share": 0.55, "widest_opening_Å": 5.0, "charge_e": -0.7, "protons_on_the_face": {"O–H": 5}, "dipole_e_Å": 0.54, "levels_from_the_vacuum_eV": {"highest_filled": -5.5, "lowest_empty": -1.26}}, {"molecules": 4, "per_nm2": 3.3, "bonds_to_the_face": {"O–Hf": {"for_each_molecule": 1.8, "mean_Å": 2.17}}, "heights_Å": [2.4, 2.9, 3.0, 3.6], "spacing_Å": 2.9, "hidden_share": 0.69, "widest_opening_Å": 4.1, "charge_e": -0.7, "protons_on_the_face": {"O–H": 4}, "dipole_e_Å": 0.54, "levels_from_the_vacuum_eV": {"highest_filled": -5.51, "lowest_empty": -1.26}}, {"molecules": 5, "per_nm2": 4.2, "bonds_to_the_face": {"O–Hf": {"for_each_molecule": 1.6, "mean_Å": 2.14}}, "heights_Å": [2.2, 2.4, 2.8, 2.9, 3.8], "spacing_Å": 2.9, "hidden_share": 0.87, "widest_opening_Å": 1.9, "charge_e": -0.69, "protons_on_the_face": {"O–H": 3}, "dipole_e_Å": 0.63, "levels_from_the_vacuum_eV": {"highest_filled": -5.43, "lowest_empty": -1.14}}, {"molecules": 6, "per_nm2": 5.0, "is": "the full layer", "bonds_to_the_face": {"O–Hf": {"for_each_molecule": 1.7, "mean_Å": 2.15}}, "heights_Å": [1.8, 2.4, 2.6, 2.8, 2.9, 4.2], "spacing_Å": 3.0, "hidden_share": 0.91, "widest_opening_Å": 1.8, "charge_e": -0.7, "protons_on_the_face": {"O–H": 2}, "dipole_e_Å": 0.69, "levels_from_the_vacuum_eV": {"highest_filled": -5.35, "lowest_empty": -1.03}}, {"molecules": 7, "per_nm2": 5.9, "is": "one more than the full layer", "bonds_to_the_face": {"O–Hf": {"for_each_molecule": 1.7, "mean_Å": 2.16}}, "heights_Å": [1.6, 2.4, 2.5, 2.5, 2.7, 2.8, 4.7], "spacing_Å": 2.8, "hidden_share": 0.95, "widest_opening_Å": 2.1, "charge_e": -0.7, "protons_on_the_face": {"O–H": 1}, "dipole_e_Å": 0.78, "levels_from_the_vacuum_eV": {"highest_filled": -5.34, "lowest_empty": -0.91}}]}, "full_layer": {"criterion": "By our own criterion the layer is full once further molecules would each gain over 0.7 eV less than the first, on average. That is, roughly and within bounds of our own, how much more weakly a molecule could bind and still be taken up and stay at 200 °C.", "molecules": 6, "per_nm2": 5.0, "count_by_each_method_among_the_listed_coverages": {"r²SCAN+rVV10": 6, "rev-vdW-DF2": 6, "optB88-vdW": 6, "HSE06-D3(BJ)": 6, "ωB97M-V": 6}}, "values": [{"quantity": "the energy of adding the first molecule", "eV": {"r²SCAN+rVV10": -0.2, "rev-vdW-DF2": -0.16, "optB88-vdW": -0.26, "HSE06-D3(BJ)": -0.26, "ωB97M-V": -0.23}, "agreement": "The slab's 5 methods with dispersion agree on the sign, and span 0.10 eV, or 50% of r²SCAN+rVV10's value."}, {"quantity": "the mean energy of adding a molecule, up to the full layer", "eV": {"r²SCAN+rVV10": -0.04, "rev-vdW-DF2": 0.0, "optB88-vdW": -0.13, "HSE06-D3(BJ)": -0.09, "ωB97M-V": -0.11}, "agreement": "The slab's 5 methods with dispersion span 0.13 eV, or 325% of r²SCAN+rVV10's value."}], "structure": {"about": "The full layer as r²SCAN+rVV10 relaxed it, in Å, without the hydrogens on carbon. The vacuum lies along +z.", "cell_in_the_plane": [[11.05, 0.0], [-0.3, 10.82]], "molecules": ["C 5.20 5.49 21.04; C 4.85 6.25 19.78; C 3.67 7.19 20.05; O 4.59 5.38 18.71", "C 3.42 0.22 19.17; C 2.54 0.37 17.94; C 1.26 -0.42 18.11; O 3.30 -0.02 16.77", "C 7.75 2.84 17.76; C 6.42 3.18 18.40; C 6.23 2.47 19.72; O 5.30 2.92 17.53", "C 2.00 3.64 19.70; C 1.40 3.93 18.34; C 0.11 3.15 18.16; O 2.34 3.59 17.30", "C 5.63 -2.23 17.04; C 6.72 -1.28 17.48; C 6.78 -1.09 18.98; O 6.57 -0.02 16.79", "C 8.53 6.02 19.64; C 8.89 6.60 18.28; C 9.58 7.94 18.47; O 7.73 6.70 17.46"], "atoms_of_the_face_that_they_are_bonded_to": "Hf 4.13 4.72 16.90; Hf 2.23 10.11 14.79; Hf 7.53 6.59 15.47; Hf 7.88 0.15 15.15; Hf 4.91 1.37 16.12; Hf 1.85 3.34 15.18"}, "notes_on_the_results": {"doubts": ["At 200 °C, with the inhibitor at 100 Pa and what it gives off at 0.1 Pa, this layer's free energy is about 0.2 eV a cell above that of a layer of 5 molecules, by r²SCAN+rVV10 and a lone molecule's thermal terms. So it would fill only with more of the inhibitor, or less of that gas."]}, "run_times": ["search for a layer's packing with the learned potential PET-MAD and D3(BJ), 8 runs (116 to 193 atoms): 267 to 785 s each on 32 vCPUs (AMD EPYC, Intel Xeon).", "r²SCAN+rVV10 relaxation, with the learned potential PET-MAD choosing the steps, 3 runs (105 to 150 atoms): 19 to 305 s each on 16 vCPUs (AMD EPYC, Intel Xeon).", "r²SCAN+rVV10 single point, with a search for lower electronic states, 10 runs (105 to 168 atoms): 104 to 353 s each on 16 vCPUs (AMD EPYC, Intel Xeon).", "anneals by molecular dynamics, and relaxations with a learned potential, and not DFT, 7 runs (114 to 168 atoms): 140 to 206 s each on one shared H100.", "r²SCAN+rVV10 start of a relaxation, with the learned potential PET-MAD choosing the steps, 35 runs (114 to 168 atoms): 38 to 202 s each on 16 vCPUs (AMD EPYC, Intel Xeon).", "r²SCAN+rVV10 relaxation of a molecule in the DFT code, with the learned potential PET-MAD choosing the steps, 2 runs (3 to 12 atoms): 32 s each on 8 vCPUs (AMD EPYC, Intel Xeon).", "r²SCAN+rVV10 single point of a molecule in the DFT code, with a search for lower electronic states, 2 runs (3 to 12 atoms): 26 to 36 s each on 8 vCPUs (AMD EPYC, Intel Xeon).", "search for a layer's weakest molecule with the learned potential PET-MAD and D3(BJ) (171 atoms): 97 s on 16 vCPUs (AMD EPYC).", "rev-vdW-DF2 single point, with a search for lower electronic states, 9 runs (105 to 168 atoms): 43 to 417 s each on 16 vCPUs (AMD EPYC, Intel Xeon).", "optB88-vdW single point, with a search for lower electronic states, 9 runs (105 to 168 atoms): 46 to 235 s each on 16 vCPUs (AMD EPYC, Intel Xeon).", "HSE06-D3(BJ) single point, with a search for lower electronic states (105 atoms): 22 s on one H200.", "ωB97M-V single point, with a search for lower electronic states (105 atoms): 39 s on one H200.", "HSE06-D3(BJ) single point, with a search for lower electronic states, 8 runs (114 to 168 atoms): 435 to 1,540 s each on 16 vCPUs (AMD EPYC, Intel Xeon).", "ωB97M-V single point, with a search for lower electronic states, 8 runs (114 to 168 atoms): 1,567 to 4,813 s each on 16 vCPUs (AMD EPYC, Intel Xeon).", "rev-vdW-DF2 single point of a molecule in the DFT code, with a search for lower electronic states, 2 runs (3 to 12 atoms): 11 to 23 s each on 8 vCPUs (AMD EPYC).", "optB88-vdW single point of a molecule in the DFT code, with a search for lower electronic states, 2 runs (3 to 12 atoms): 11 to 24 s each on 8 vCPUs (AMD EPYC).", "HSE06-D3(BJ) single point of a molecule in the DFT code, with a search for lower electronic states, 2 runs (3 to 12 atoms): 12 to 27 s each on 8 vCPUs (AMD EPYC).", "ωB97M-V single point of a molecule in the DFT code, with a search for lower electronic states, 2 runs (3 to 12 atoms): 31 to 68 s each on 8 vCPUs (AMD EPYC)."]}